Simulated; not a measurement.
{"formula": "CoMnSe2", "space_group": "P-4m2", "property": "quasiparticle band gap", "method": {"name": "G₀W₀ from HSE06, without phonons or spin–orbit coupling, but for the values that name the coupling", "program": "VASP 6.6.1", "known_error": "In our tests on 15 magnetic insulators of 3d metals, G₀W₀ from HSE06 was within 0.45 eV of the measured gap, mostly an optical one, in five of divalent manganese, and 0.8 to 1.8 eV too wide in the others, but in one more, which r²SCAN leaves nearly without a gap, it was 1.1 eV too narrow."}, "notes": ["The least direct gap is taken within one spin.", "HSE06 can open a false gap in a magnetic chalcogenide, pnictide or intermetallic compound of V, Cr, Fe, Co or Ni that is really a metal, or make a real gap far too wide: in one of our tests three times the measured one.", "VASP gives the quasiparticle levels, in the ground state's magnetic order, and our own scripts extrapolate them in k-points and basis and interpolate them between k-points.", "The remaining notes are on the crystal's structure and ground state.", "Without a U, r²SCAN+rVV10 can turn an insulating sulfide or selenide with moments into a metal, as r²SCAN did GaV₄S₈ in our tests, though most such metals had no gap in HSE06 either.", "r²SCAN+rVV10 can give a metal moments that are too large, or that the real one lacks, and can choose the wrong order.", "r²SCAN puts the magnetic metals Cr, Fe and Co too low in energy beside many of their compounds, so this crystal's energy above the hull may be too high."], "caution": "The crystal's structure or ground state is in some doubt; see the notes after the results.", "structure": {"cell": {"a": 4.071, "c": 5.292}, "sites": [["Co", "1a", 0, 0, 0], ["Mn", "1b", 0.5, 0.5, 0], ["Se", "2g", 0, 0.5, 0.2631]], "relaxed_in": "r²SCAN+rVV10", "starting_structure": "a calculated one from the Alexandria database"}, "values": {"band_gap_eV": 1.49, "gap_type": "indirect", "valence_top_at": "R", "conduction_bottom_at": "M", "least_direct_gap_eV": 2.35, "least_direct_gap_at": "X", "numerical_error_eV": 0.12, "band_gap_with_spin_orbit_eV": 1.45, "band_gap_in_HSE06_eV": 1.22, "distance_between_the_two_spins'_valence_tops_eV": 0.89, "distance_between_the_two_spins'_conduction_bottoms_eV": 0.96, "quasiparticle_weight_at_valence_top": 0.76, "quasiparticle_weight_at_conduction_bottom": 0.71}, "ground_state": {"method": "r²SCAN+rVV10", "program": "our DFT code", "energy_above_hull_meV_per_atom": 111, "band_gap_eV": 0.0, "magnetic_order": "ferrimagnetic"}, "notes_on_the_results": {"notes": ["Both edges belong to the majority spin.", "The valence top of the majority spin lies 0.89 eV above the other spin's, and the conduction bottom of the majority spin lies 0.96 eV below the other spin's. The two bottoms lie 0.83 eV apart in HSE06.", "By their charge within the atoms' spheres, the states at the top are 38% Se p, 18% Mn d and 15% Co d, and those at the bottom 59% Co d. Those at the other spin's bottom are 36% Mn d. At the other spin's bottom, most of the charge lies between the spheres. In these runs HSE06's own gap is 1.22 eV. The electrons' permittivity ε∞, in the RPA on HSE06's orbitals, is 5.3 on the finest mesh. The quasiparticles' weights Z are 0.76 at the top and 0.71 at the bottom.", "Convergence: meshes of 4, 16 and 32 k-points, with the screening and the empty bands cut off at 100 eV, put the two edge states 1.85 eV apart. Extrapolating the mesh changes that by 0.00 eV, and extrapolating the basis by −0.36 eV. These steps are numerical, and only their sum is G₀W₀'s gap. The basis's effect was found by G₀W₀ from r²SCAN+U on a coarse mesh, with cutoffs of up to 400 eV, and carried to these states by a fit on their orbitals. The gap's numerical error is about ±0.12 eV, mostly from the basis. The error of the conduction bottoms' distance is about ±0.12 eV.", "With spin–orbit coupling and the spins along c, the gap is 1.45 eV and the two spins' conduction bottoms lie 0.99 eV apart. The shifts are those of like states in self-consistent r²SCAN+U, at the edges' k-points and others near them in energy. That run has a U of 4 eV, starts from the collinear filling of the d orbitals, and tries no other.", "The basis's effect was found from orbitals whose gap on the coarse mesh is 0.4 eV, far from HSE06's. In our tests on three fluorides of Cu and Cr with such a difference, that effect was wrong by up to 0.6 eV, in either direction. The numerical error allows only 0.1 eV for this.", "The remaining notes are on the crystal's structure and ground state.", "The crystal's relaxation moved far from the starting structure.", "Another structure of this formula, one from the Materials Project in space group P-3m1, lies 41 meV per atom below the crystal."]}, "run_times": {"this_property": ["Our DFT code, r²SCAN+rVV10 single point with band energies (4 atoms, 2,880 k-points, bands at 4 k-points, spin-polarised): 10 s on 16 vCPUs (AMD EPYC).", "Our DFT code, HSE06 single point with band energies (4 atoms, 245 k-points, bands at 5 k-points, spin-polarised): 38 s on 16 vCPUs (AMD EPYC)."]}}